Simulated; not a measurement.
{"formula": "C8H14AgNO5S", "space_group": "P-1", "property": "spin–orbit splittings at the band edges", "method": {"name": "r²SCAN with spin–orbit coupling", "program": "dft", "known_error": "In our tests on 11 semiconductors with no atom heavier than tellurium, r²SCAN's split-off energies were typically 5% under the measured ones (in Carrier and Wei, arXiv:cond-mat/0403409), while its gaps are usually too narrow, and its spin splittings have had only one test against measurement (Sakano et al., arXiv:1205.3005)."}, "notes": ["The bands, and so the gap, were made self-consistent with spin–orbit coupling, with no atom moved.", "The crystal has an inversion, which with time reversal keeps every level twofold, so no band's spins are split.", "Coordinates of k are in the reciprocal axes of the conventional cell.", "The remaining notes are on the crystal's structure and ground state.", "r²SCAN+rVV10 puts Cu's and Ag's filled d levels too high, so such a compound's gap is typically 0.6 to 1.1 eV too narrow, and can close."], "caution": "The crystal's structure or ground state is in some doubt; see the notes after the results.", "structure": {"cell": {"a": 6.277, "b": 7.486, "c": 11.853, "alpha": 75.02, "beta": 90.34, "gamma": 88.11}, "sites": [["Ag", "2i", 0.0982, 0.0057, 0.1185], ["C", "2i", 0.0499, 0.2793, 0.2766], ["C", "2i", 0.0982, 0.7135, 0.5], ["C", "2i", 0.1092, 0.2171, 0.4869], ["C", "2i", 0.1539, 0.6475, 0.7102], ["C", "2i", 0.179, 0.7112, 0.382], ["C", "2i", 0.1786, 0.2145, 0.3763], ["C", "2i", 0.2254, 0.6466, 0.5991], ["C", "2i", 0.2529, 0.1468, 0.5912], ["O", "2i", 0.1936, 0.4664, 0.9276], ["O", "2i", 0.1532, 0.7322, 0.0876], ["O", "2i", 0.2906, 0.0663, 0.9105], ["O", "2i", 0.425, 0.725, 0.8552], ["O", "2i", 0.4835, 0.4373, 0.7976], ["N", "2i", 0.1278, 0.2655, 0.1676], ["H", "2i", 0.0721, 0.6397, 0.3366], ["H", "2i", 0.0556, 0.3597, 0.0995], ["H", "2i", 0.0283, 0.656, 0.0942], ["H", "2i", 0.1906, 0.8528, 0.3259], ["H", "2i", 0.1841, 0.0301, 0.6542], ["H", "2i", 0.2769, 0.2535, 0.6377], ["H", "2i", 0.2897, 0.2795, 0.1618], ["H", "2i", 0.3625, 0.9564, 0.8978], ["H", "2i", 0.2756, 0.6553, 0.1251], ["H", "2i", 0.3363, 0.6438, 0.3869], ["H", "2i", 0.3381, 0.1609, 0.3656], ["H", "2i", 0.3844, 0.5903, 0.5911], ["H", "2i", 0.4085, 0.1015, 0.5662], ["H", "2i", 0.37, 0.1731, 0.8713], ["S", "2i", 0.3272, 0.5633, 0.8315]], "relaxed_in": "r²SCAN+rVV10", "starting_structure": "a measured one from the Crystallography Open Database"}, "values": {"r²SCAN_gap_without_the_coupling_eV": 3.41, "r²SCAN_gap_with_the_coupling_eV": 3.4, "valence_top_at": "zone-boundary point k = (0.5, 0.5, 0.5)", "conduction_bottom_at": "near k = (−0.5, 0.01, 0.51)", "valence_spin_splitting_meV": 0, "valence_spin_splitting_coefficient_α_eV_Å": 0, "conduction_spin_splitting_meV": 0, "conduction_spin_splitting_coefficient_α_eV_Å": 0}, "ground_state": {"method": "r²SCAN+rVV10", "program": "dft", "energy_above_hull_meV_per_atom": 157, "magnetic_order": "none"}, "notes_on_the_results": {"notes": ["Without the coupling, neither edge is a threefold level that lies clear of the other bands, so no split-off energy is given.", "The remaining notes are on the crystal's structure and ground state.", "The crystal's relaxation moved far from the starting structure.", "Its volume ends 9% smaller than in the measured structure from which it began. The calculation leaves out thermal and zero-point expansion."]}, "run_times": {"this_property": ["r²SCAN single point, 2 runs (60 atoms): 11 s (18 k-points) and 53 s (72 k-points) on 16 vCPUs (Intel Xeon).", "r²SCAN single point with band energies, 3 runs (60 atoms, 18 k-points): from 17 s (bands at 15 k-points) to 60 s (bands at 45 k-points) on 16 vCPUs (Intel Xeon), summing to 2.0 min.", "r²SCAN+SOC single point with band energies (60 atoms, 18 k-points, with a search for the band edges over many further k-points): 64 s on 16 vCPUs (Intel Xeon).", "Together these used 66 vCPU-minutes."]}}